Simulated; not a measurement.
{"material": "amorphous SiO₂/largely crystalline HfO₂ with an oxide layer of 50% Ga and 50% Yb", "family": "dipole layers between amorphous silica and largely crystalline hafnia", "design": {"dopant": "Ga", "codopant": "Yb", "share": 50}, "added_cations_1e14_per_cm2": {"Ga": 3.63, "Yb": 3.63}, "method": "Learned potentials made this structure. NEP89 quenched the two films, and PET-MAD relaxed them, and then, with every mass set to 25 u, melted the middle of the stack at 5000 K, held it at 3200 K for 4.5 ps, cooled it to 1400 K in 9 ps and then to 100 K, and relaxed it. r²SCAN in VASP at 420 eV (PAW, Γ point, dipole correction) then relaxed it for up to 12 steps, towards 0.12 eV/Å. Atoms tagged 0 stayed where the potentials put them, and those tagged 2 moved as one body. A threshold shift is the vacuum step of a blank, which is the same stack with a layer of HfO₂, less this stack's. The learned potential is poor for open 4f shells, so it melted Lu in place of Yb, and only the DFT relaxation tells the two apart. There Yb is trivalent, with its 4f electrons held in the core, so their levels are left out of the gap. Our DFT code has no PAW file of Eu, Gd or Yb with 4f in the core, so VASP calculated these cells. The undoped ones are our DFT code's.", "check_against_measurements": "This method missed its check: for six elements, differences between mean shifts were 0.32 V off, where 0.25 was allowed and predicting no change gives 0.44. That supports a large change's direction, and not its size. The other quantities are unchecked. No measured shift was compared for Ga. No measured shift was compared for Yb.", "limits": "There is no silicon channel, gate metal or fixed charge, and the layer was put at the interface by hand. The potentials have no explicit long-range electrostatics. PET-MAD's energies favour large dipoles more than r²SCAN's do, so it probably exaggerates differences between layers. The slab's free faces can set its gap. The melt's height is fixed by an assumed volume for each oxide, which the added thickness mostly repeats.", "note": "This is one small glass. Its step scatters from glass to glass by 0.6 to 1.2 V, depending on the layer, so only the mean of many is a prediction. A state's shares are of its weight inside VASP's PAW spheres, and another division would give other shares.", "zero_of_the_shifts": "The blank only adds HfO₂ to HfO₂, which should shift nothing, yet its vacuum step lies 0.26 ± 0.05 V from that of the stack with no layer, for an unknown cause. So the zero of these shifts is unsure by about that much, and those from the blank were mostly more negative than the measured ones.", "threshold_shift_of_all_cells_V": {"mean": 0.029, "standard_error": 0.077, "cells": 128, "mean_from_the_stack_with_no_layer": 0.294}, "r2SCAN": {"vacuum_step_hafnia_less_silica_eV": -1.635, "slab_gap_eV": 4.285, "highest_filled_state_shares": {"O": 0.92, "Si": 0.0, "Hf": 0.04, "Yb": 0.03, "Ga": 0.01}, "lowest_empty_state_shares": {"O": 0.14, "Si": 0.0, "Hf": 0.86, "Yb": 0.0, "Ga": 0.0}, "threshold_shift_V": 0.533, "largest_force_left_eV_per_angstrom": 0.421, "dopants": {"Ga": {"effective_coordination_number": 4.21, "oxygen_bond_angstrom": 1.895, "share_of_its_oxygens_on_Si": 0.5, "share_of_its_oxygens_on_Hf": 0.38}, "Yb": {"effective_coordination_number": 5.49, "oxygen_bond_angstrom": 2.236, "share_of_its_oxygens_on_Si": 0.29, "share_of_its_oxygens_on_Hf": 0.71}}, "Si_O_Si_bridges": 42, "oxygens_on_one_Si": 12, "O_O_bonds": 0}, "structure_from_the_learned_potentials": {"cell_angstrom": [10.5, 10.5, 29.0], "elements": "O Si O Si O O Si Si O Si O Si O O O O Si O O O O Si Si O O O Si O O O O O Si O O O O Si O O O O Si O O Si Si Si O O O Si O O Si O O O O O O Si Si O O O O O Si Si Si Si O O O O O Hf O Hf O Hf O O O O Hf O O O Hf O O O Hf Hf O O O O O Hf O O O Hf O O O O O Hf Hf Hf Hf Hf Hf O O Hf O O O O Hf Hf O Hf O O Hf O Hf O O O O Hf Hf Hf O O O O O O Yb Yb O Ga Yb O O Ga O O O Ga O Yb Ga O O O", "tags": "11000111100000111010100001100110101010001001010000001100100111111111110012121112111122121221121111122122122212211212212221221212222211112212121111111111111111111111", "positions_angstrom": [[3.281, 0.43, 13.293], [3.965, 2.986, 10.881], [5.775, 4.204, 5.638], [0.482, 7.724, 6.282], [7.397, 4.171, 7.648], [3.482, 5.904, 13.046], [5.512, 0.156, 10.624], [7.044, 6.975, 16.243], [6.881, 3.218, 12.292], [7.151, 4.893, 6.202], [1.87, 5.605, 8.517], [2.647, 4.184, 8.527], [4.549, 8.046, 6.54], [10.038, 4.964, 7.513], [5.097, 4.078, 10.565], [7.274, 5.242, 10.367], [6.384, 6.537, 9.954], [0.224, 9.252, 5.737], [7.486, 7.751, 9.914], [6.677, 8.81, 7.652], [4.599, 1.518, 10.563], [1.114, 0.074, 6.19], [10.056, 5.0, 5.882], [2.691, 8.866, 8.443], [0.391, 0.531, 7.558], [9.924, 3.369, 11.352], [4.049, 7.114, 12.046], [0.072, 7.45, 7.857], [1.223, 1.496, 5.409], [10.191, 5.758, 10.018], [0.869, 1.384, 12.26], [8.544, 4.627, 5.378], [3.003, 8.976, 10.059], [0.797, 4.043, 5.402], [2.738, 3.402, 9.929], [3.434, 2.932, 5.693], [6.826, 10.385, 9.713], [5.918, 7.465, 7.171], [4.088, 4.281, 7.792], [10.306, 6.548, 5.4], [5.431, 7.148, 16.426], [8.363, 1.619, 7.743], [0.286, 5.98, 8.538], [7.124, 2.665, 9.741], [2.669, 10.062, 6.243], [6.676, 3.798, 10.819], [9.507, 0.617, 8.366], [7.537, 9.067, 8.998], [5.611, 6.534, 8.463], [2.092, 7.518, 6.23], [8.942, 9.605, 8.47], [4.738, 3.371, 6.596], [8.766, 0.95, 11.946], [10.069, 1.226, 9.774], [7.131, 2.637, 8.133], [1.788, 3.089, 7.655], [9.47, 5.669, 12.58], [5.706, 2.26, 7.366], [6.842, 6.506, 6.234], [1.741, 8.681, 16.34], [4.548, 9.441, 10.18], [10.004, 1.726, 11.302], [2.502, 4.542, 12.878], [5.379, 6.781, 11.206], [4.363, 8.205, 13.242], [2.948, 7.584, 10.931], [1.267, 0.8, 15.278], [2.123, 10.037, 10.926], [1.857, 0.04, 12.478], [10.344, 4.959, 11.439], [1.808, 2.898, 6.018], [3.081, 8.616, 6.877], [7.294, 8.436, 19.046], [2.013, 9.072, 23.618], [5.532, 0.24, 19.913], [5.513, 9.07, 23.614], [7.547, 8.501, 16.586], [9.182, 4.127, 17.372], [0.44, 5.342, 17.95], [3.764, 2.673, 23.181], [0.348, 10.486, 18.158], [3.886, 1.595, 19.436], [3.63, 5.146, 18.13], [2.256, 6.007, 16.029], [3.766, 4.142, 21.79], [7.266, 4.141, 21.799], [7.856, 1.249, 15.789], [2.022, 6.629, 23.563], [1.825, 7.905, 19.505], [0.263, 4.145, 21.802], [7.263, 2.668, 23.185], [1.081, 9.429, 13.342], [5.508, 5.839, 19.948], [9.013, 6.628, 23.57], [3.629, 6.547, 19.442], [0.308, 1.546, 19.412], [6.396, 0.895, 14.459], [10.052, 7.806, 18.066], [1.964, 5.442, 20.07], [2.017, 3.821, 23.61], [7.267, 1.416, 21.599], [7.268, 6.552, 19.437], [3.772, 6.67, 21.604], [0.256, 1.419, 21.604], [7.637, 5.946, 17.461], [5.516, 5.26, 22.087], [0.261, 9.391, 21.805], [7.266, 6.669, 21.608], [7.388, 6.52, 14.747], [3.762, 9.39, 21.798], [9.011, 3.82, 23.618], [0.501, 6.81, 16.397], [8.892, 9.505, 17.982], [3.765, 7.922, 23.191], [2.182, 9.451, 18.296], [0.263, 7.924, 23.198], [9.013, 5.261, 22.094], [2.124, 0.248, 19.976], [5.515, 1.377, 23.55], [7.264, 7.921, 23.195], [3.762, 1.416, 21.599], [8.937, 0.184, 19.853], [7.266, 9.388, 21.8], [5.515, 6.626, 23.564], [0.345, 6.544, 19.569], [0.262, 2.673, 23.188], [9.143, 2.729, 19.087], [5.514, 0.004, 22.081], [0.266, 6.671, 21.613], [9.011, 9.072, 23.622], [2.012, 0.008, 22.087], [5.511, 3.818, 23.611], [2.251, 4.08, 17.27], [5.546, 2.69, 19.244], [2.039, 2.646, 18.936], [8.998, 5.625, 19.932], [2.012, 1.381, 23.555], [9.012, 0.008, 22.088], [7.174, 1.583, 19.443], [2.017, 5.261, 22.088], [1.731, 4.057, 14.177], [9.01, 1.378, 23.562], [7.74, 2.954, 16.781], [3.667, 0.361, 17.776], [4.584, 9.628, 15.463], [10.11, 7.789, 14.891], [5.624, 9.294, 17.552], [3.684, 7.508, 15.301], [3.344, 2.874, 16.287], [4.974, 10.021, 13.612], [0.358, 2.582, 14.647], [7.236, 0.43, 17.722], [0.252, 3.061, 16.752], [0.379, 9.621, 15.051], [1.432, 5.023, 11.766], [9.315, 10.33, 16.053], [6.021, 0.05, 12.17], [9.091, 6.317, 14.186], [3.424, 3.276, 12.381], [3.295, 0.966, 15.572], [7.407, 1.6, 12.933], [8.808, 2.147, 14.323], [3.963, 8.251, 18.365], [9.743, 5.309, 15.664]]}, "structure_after_r2SCAN": {"cell_angstrom": [10.5, 10.5, 29.0], "elements": "O Si O Si O O Si Si O Si O Si O O O O Si O O O O Si Si O O O Si O O O O O Si O O O O Si O O O O Si O O Si Si Si O O O Si O O Si O O O O O O Si Si O O O O O Si Si Si Si O O O O O Hf O Hf O Hf O O O O Hf O O O Hf O O O Hf Hf O O O O O Hf O O O Hf O O O O O Hf Hf Hf Hf Hf Hf O O Hf O O O O Hf Hf O Hf O O Hf O Hf O O O O Hf Hf Hf O O O O O O Yb Yb O Ga Yb O O Ga O O O Ga O Yb Ga O O O", "tags": "11000111100000111010100001100110101010001001010000001100100111111111110012121112111122121221121111122122122212211212212221221212222211112212121111111111111111111111", "positions_angstrom": [[3.177, 0.519, 13.062], [3.921, 2.98, 10.84], [5.775, 4.204, 5.638], [0.482, 7.724, 6.282], [7.397, 4.171, 7.648], [3.45, 5.785, 12.861], [5.463, 0.156, 10.568], [6.892, 7.323, 15.933], [6.705, 3.292, 12.236], [7.151, 4.893, 6.202], [1.87, 5.605, 8.517], [2.647, 4.184, 8.527], [4.549, 8.046, 6.54], [10.038, 4.964, 7.513], [5.005, 4.108, 10.476], [7.209, 5.274, 10.334], [6.335, 6.585, 9.964], [0.224, 9.252, 5.737], [7.466, 7.774, 9.937], [6.677, 8.81, 7.652], [4.573, 1.533, 10.474], [1.114, 0.074, 6.19], [10.056, 5.0, 5.882], [2.691, 8.866, 8.443], [0.391, 0.531, 7.558], [9.663, 3.388, 11.274], [3.955, 7.108, 12.029], [0.072, 7.45, 7.857], [1.223, 1.496, 5.409], [10.326, 5.72, 10.057], [0.767, 1.531, 12.148], [8.544, 4.627, 5.378], [2.936, 8.992, 10.047], [0.797, 4.043, 5.402], [2.652, 3.442, 9.961], [3.434, 2.932, 5.693], [6.781, 10.387, 9.672], [5.918, 7.465, 7.171], [4.088, 4.281, 7.792], [10.306, 6.548, 5.4], [5.344, 7.405, 16.373], [8.363, 1.619, 7.743], [0.286, 5.98, 8.538], [7.084, 2.684, 9.737], [2.669, 10.062, 6.243], [6.585, 3.848, 10.756], [9.507, 0.617, 8.366], [7.537, 9.067, 8.998], [5.611, 6.534, 8.463], [2.092, 7.518, 6.23], [8.942, 9.605, 8.47], [4.738, 3.371, 6.596], [8.643, 0.941, 11.88], [10.047, 1.243, 9.75], [7.131, 2.637, 8.133], [1.788, 3.089, 7.655], [9.217, 5.779, 12.368], [5.706, 2.26, 7.366], [6.842, 6.506, 6.234], [1.457, 8.896, 16.037], [4.484, 9.435, 10.217], [9.857, 1.762, 11.242], [2.566, 4.432, 13.007], [5.312, 6.848, 11.193], [4.173, 8.19, 13.251], [2.84, 7.61, 10.93], [1.244, 1.068, 15.032], [2.018, 10.11, 10.782], [1.744, 0.159, 12.308], [10.194, 4.923, 11.466], [1.808, 2.898, 6.018], [3.081, 8.616, 6.877], [7.099, 8.76, 18.673], [1.814, 9.483, 23.119], [5.325, 0.597, 19.364], [5.314, 9.48, 23.115], [7.383, 8.858, 16.212], [9.002, 4.46, 17.03], [0.297, 5.635, 17.507], [3.565, 3.083, 22.681], [0.13, 10.805, 17.758], [3.659, 2.084, 18.767], [3.267, 5.74, 17.424], [1.891, 6.251, 15.357], [3.567, 4.553, 21.29], [7.067, 4.551, 21.299], [7.673, 1.596, 15.539], [1.823, 7.04, 23.064], [1.634, 8.255, 19.111], [0.064, 4.556, 21.303], [7.064, 3.078, 22.686], [0.899, 9.591, 13.138], [5.28, 6.191, 19.437], [8.814, 7.039, 23.071], [3.41, 6.912, 18.956], [0.124, 1.923, 18.971], [6.151, 1.212, 14.335], [9.84, 8.117, 17.67], [1.805, 5.799, 19.583], [1.818, 4.231, 23.111], [7.068, 1.826, 21.1], [7.066, 6.879, 18.985], [3.573, 7.081, 21.105], [0.057, 1.83, 21.105], [7.602, 6.259, 17.062], [5.317, 5.67, 21.587], [0.062, 9.801, 21.305], [7.067, 7.079, 21.108], [7.076, 6.833, 14.415], [3.563, 9.801, 21.298], [8.812, 4.23, 23.119], [0.235, 7.079, 15.955], [8.713, 9.825, 17.61], [3.566, 8.332, 22.692], [1.93, 9.812, 17.917], [0.064, 8.334, 22.699], [8.814, 5.671, 21.595], [1.912, 0.668, 19.496], [5.316, 1.787, 23.051], [7.065, 8.331, 22.695], [3.563, 1.826, 21.099], [8.739, 0.556, 19.416], [7.067, 9.798, 21.301], [5.316, 7.037, 23.065], [0.161, 6.872, 19.101], [0.063, 3.083, 22.689], [8.975, 3.125, 18.743], [5.316, 0.415, 21.582], [0.067, 7.082, 21.113], [8.812, 9.482, 23.123], [1.813, 0.418, 21.588], [5.312, 4.229, 23.112], [2.06, 4.352, 16.727], [5.386, 3.089, 18.872], [1.739, 3.098, 18.574], [8.814, 5.968, 19.463], [1.813, 1.791, 23.056], [8.813, 0.418, 21.589], [7.001, 2.012, 18.969], [1.818, 5.672, 21.589], [2.198, 3.798, 14.496], [8.811, 1.788, 23.062], [7.511, 3.251, 16.606], [3.465, 0.573, 17.373], [4.388, 9.902, 15.281], [9.764, 8.08, 14.541], [5.444, 9.694, 17.365], [3.489, 7.75, 15.458], [3.495, 2.977, 16.756], [4.781, 10.026, 13.464], [0.218, 2.748, 14.342], [7.076, 0.729, 17.354], [0.064, 3.328, 16.38], [0.203, 9.904, 14.803], [1.124, 4.674, 12.273], [9.158, 10.659, 15.701], [5.958, 0.053, 12.125], [8.777, 6.605, 13.868], [3.422, 3.185, 12.375], [3.295, 1.399, 15.286], [7.235, 1.652, 12.773], [8.682, 2.41, 14.077], [3.671, 8.561, 17.807], [9.511, 5.522, 15.266]]}, "run_times": ["melt and quench of 2 cells with the learned potential PET-MAD, 64 runs (164 atoms): 2,583 to 5,877 s each on 4 vCPUs (AMD EPYC, Intel Xeon).", "r²SCAN relaxation in VASP, 128 runs (164 atoms): 961 to 6,635 s each on 16 vCPUs (AMD EPYC, Intel Xeon).", "HSE06 single point in VASP, 4 runs (164 atoms): 1,147 to 1,885 s each on 16 vCPUs (AMD EPYC, Intel Xeon)."]}